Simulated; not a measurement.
{"formula": "SrMgZn2In2", "space_group": "P-3m1", "property": "electric field gradients and quadrupole couplings", "method": {"name": "r²SCAN", "program": "dft", "known_error": "In our tests on 74 crystals, 83 quadrupole couplings of various elements lay typically 10% from the measured ones, and within 25% four times in five, though small ones can be far off."}, "notes": ["The gradients are for atoms at rest. Vzz is the tensor's principal value of largest size. A coupling is the size of eQVzz/h, for the isotope's tabulated quadrupole moment Q (Stone, IAEA, INDC(NDS)-0833, 2021).", "Spin–orbit coupling is left out, which can move the gradients at and beside In. In our tests it moved some heavy elements' by next to nothing, and Bi's in Bi₂Se₃ by over half."], "caution": "Some of these results are doubtful; see the notes after them.", "values": {"sites": {"Sr": {"Vzz_1e21_V_per_m2": -0.36, "asymmetry": 0.0, "isotope": "87Sr", "quadrupole_coupling_size_MHz": 2.66, "highest_NQR_line_MHz": 0.444}, "Mg": {"Vzz_1e21_V_per_m2": 0.02}, "Zn": {"Vzz_1e21_V_per_m2": 4.82, "asymmetry": 0.0, "isotope": "67Zn", "quadrupole_coupling_size_MHz": 14.2, "highest_NQR_line_MHz": 4.27}, "In": {"Vzz_1e21_V_per_m2": 13.2, "asymmetry": 0.0, "Vzz_axis": "along c", "isotope": "115In", "quadrupole_coupling_size_MHz": 246, "highest_NQR_line_MHz": 40.9}}}, "structure": {"cell": {"a": 4.633, "c": 7.647}, "sites": [["Sr", "1a", 0, 0, 0], ["Mg", "1b", 0, 0, 0.5], ["Zn", "2d", "1/3", "2/3", 0.2973], ["In", "2d", "1/3", "2/3", 0.711]], "relaxed_in": "r²SCAN", "starting_structure": "a calculated one from the Alexandria database"}, "ground_state": {"method": "r²SCAN", "program": "dft", "energy_above_hull_meV_per_atom": 96, "magnetic_order": "none"}, "notes_on_the_results": {"notes": ["By Löwdin's projections, In's p orbital along the axis of Vzz holds 0.95 electrons, and the two across it 1.10 each on average. These counts move charge from anions to cations, so they compare only between sites with like neighbours, and to about 0.03 electron. In our tests an imbalance of under 0.2 electron followed the gradient poorly.", "At Sr, Mg and Zn, a coarser mesh of k-points may change the gradient by up to a quarter, or by 0.04 × 10²¹ V/m² where it is small.", "At Mg the asymmetry comes out as 0.00, and 25Mg's coupling and highest NQR line as 0.076 and 0.023 MHz. Only Vzz is given as a value, and it shows only that the gradient is near zero, since in a metal so small a one may be mostly the k-mesh's noise."]}, "run_times": {"this_property": ["r²SCAN single point with electric field gradients (6 atoms, 3,300 k-points): 10 s on 16 vCPUs (AMD EPYC).", "r²SCAN single point with electric field gradients (6 atoms, 1,728 k-points): 26 s on 4 vCPUs (Intel Xeon).", "r²SCAN single point (6 atoms, 756 k-points): 23 s on 4 vCPUs (Intel Xeon).", "Together these used 5.9 vCPU-minutes."]}}